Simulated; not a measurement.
{"formula": "Sr2CuGa", "space_group": "P2_1/m", "property": "electric field gradients and quadrupole couplings", "method": {"name": "r²SCAN", "program": "dft", "known_error": "In our tests on 74 crystals, 83 quadrupole couplings of various elements lay typically 10% from the measured ones, and within 25% four times in five, though small ones can be far off."}, "notes": ["The gradients are for atoms at rest. Vzz is the tensor's principal value of largest size. A coupling is the size of eQVzz/h, for the isotope's tabulated quadrupole moment Q (Stone, IAEA, INDC(NDS)-0833, 2021). A site's number counts its element's sites in the structure's order."], "caution": "Some of these results are doubtful; see the notes after them.", "structure": {"cell": {"a": 5.871, "b": 4.558, "c": 9.031, "beta": 101.34}, "sites": [["Sr", "2e", 0.2206, 0.25, 0.4331], ["Sr", "2e", 0.7178, 0.25, 0.9207], ["Cu", "2e", 0.188, 0.25, 0.7715], ["Ga", "2e", 0.6854, 0.25, 0.269]], "relaxed_in": "r²SCAN", "starting_structure": "a guess, made by putting other elements into a known structure and scaling its cell"}, "values": {"sites": {"Sr1": {"Vzz_1e21_V_per_m2": -3.19, "asymmetry": 0.61, "isotope": "87Sr", "quadrupole_coupling_size_MHz": 23.6, "highest_NQR_line_MHz": 3.8}, "Sr2": {"Vzz_1e21_V_per_m2": -2.87, "asymmetry": 0.05, "isotope": "87Sr", "quadrupole_coupling_size_MHz": 21.2, "highest_NQR_line_MHz": 3.53}, "Cu": {"Vzz_1e21_V_per_m2": -6.88, "asymmetry": 0.14, "Vzz_axis": "along b", "isotope": "63Cu", "quadrupole_coupling_size_MHz": 36.6, "highest_NQR_line_MHz": 18.4}, "Ga": {"Vzz_1e21_V_per_m2": 5.13, "asymmetry": 0.96, "isotope": "69Ga", "quadrupole_coupling_size_MHz": 21.2, "highest_NQR_line_MHz": 12.1}}}, "ground_state": {"method": "r²SCAN", "program": "dft", "energy_above_hull_meV_per_atom": 37, "magnetic_order": "none"}, "notes_on_the_results": {"notes": ["By Löwdin's projections, Cu's d orbitals hold 9.75 electrons, and dxy + dx²−y² − (dxz + dyz)/2 − dz² is +0.05, with z along the axis of Vzz. These counts move charge from anions to cations, so they compare only between sites with like neighbours, and to about 0.03 electron. A positive imbalance makes Vzz more positive, but uneven p orbitals, which aren't counted, often outweigh it.", "At Sr1, Sr2 and Ga, a coarser mesh of k-points may change the gradient by up to a quarter, or by 0.04 × 10²¹ V/m² where it is small.", "Where the asymmetry is near 1, Vzz's sign and axis say little.", "The remaining notes are on the crystal's structure and ground state.", "Another structure of this formula, one from Alexandria in space group R3m, lies 19 meV per atom below the crystal."]}, "run_times": {"this_property": ["r²SCAN single point with electric field gradients, 2 runs (8 atoms): 15 s (756 k-points) and 22 s (1,680 k-points) on 16 vCPUs (AMD EPYC).", "r²SCAN single point (8 atoms, 392 k-points): 8 s on 16 vCPUs (AMD EPYC).", "Together these used 12 vCPU-minutes."]}}